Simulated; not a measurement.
{"formula": "C10H6N8", "space_group": "P2_1/c", "property": "spin–orbit splittings at the band edges", "method": {"name": "r²SCAN with spin–orbit coupling", "program": "dft", "known_error": "In our tests on 11 semiconductors with no atom heavier than tellurium, r²SCAN's split-off energies were typically 5% under the measured ones (in Carrier and Wei, arXiv:cond-mat/0403409), while its gaps are usually too narrow, and its spin splittings have had only one test against measurement (Sakano et al., arXiv:1205.3005)."}, "notes": ["The bands, and so the gap, were made self-consistent with spin–orbit coupling, with no atom moved.", "The crystal has an inversion, which with time reversal keeps every level twofold, so no band's spins are split.", "Coordinates of k are in the reciprocal axes of the conventional cell."], "caution": "The crystal's structure or ground state is in some doubt; see the notes after the results.", "values": {"r²SCAN_gap_without_the_coupling_eV": 1.47, "r²SCAN_gap_with_the_coupling_eV": 1.47, "valence_top_at": "near k = (0.33, 0, 0.42)", "conduction_bottom_at": "zone-boundary point k = (0.5, 0, 0)", "valence_spin_splitting_meV": 0, "valence_spin_splitting_coefficient_α_eV_Å": 0, "conduction_spin_splitting_meV": 0, "conduction_spin_splitting_coefficient_α_eV_Å": 0}, "structure": {"cell": {"a": 12.845, "b": 5.433, "c": 6.732, "beta": 91.53}, "sites": [["C", "4e", 0.0938, 0.0049, 0.0665], ["C", "4e", 0.2025, 0.0063, 0.141], ["C", "4e", 0.2655, 0.7017, 0.6193], ["C", "4e", 0.3382, 0.2076, 0.2891], ["C", "4e", 0.4018, 0.0037, 0.2629], ["H", "4e", 0.2334, 0.6298, 0.057], ["H", "4e", 0.3685, 0.1256, 0.8578], ["H", "4e", 0.4833, 0.0088, 0.3105], ["N", "4e", 0.0295, 0.1812, 0.1292], ["N", "4e", 0.0665, 0.6755, 0.4396], ["N", "4e", 0.2389, 0.2107, 0.2282], ["N", "4e", 0.3652, 0.7023, 0.6785]], "relaxed_in": "r²SCAN+rVV10", "starting_structure": "a measured one from the Crystallography Open Database"}, "ground_state": {"method": "r²SCAN+rVV10", "program": "dft", "energy_above_hull_meV_per_atom": 371, "magnetic_order": "none"}, "notes_on_the_results": {"notes": ["Without the coupling, neither edge is a threefold level that lies clear of the other bands, so no split-off energy is given.", "The remaining notes are on the crystal's structure and ground state.", "In our tests on crystals of molecules, so narrow a gap in r²SCAN+rVV10 was typically 25 to 40% narrower than HSE06's, which may itself be too narrow."]}, "run_times": {"this_property": ["r²SCAN single point, 2 runs (48 atoms): 6 s (24 k-points) and 19 s (80 k-points) on 16 vCPUs (Intel Xeon).", "r²SCAN single point with band energies, 3 runs (48 atoms, 24 k-points): from 9 s (bands at 10 k-points) to 13 s (bands at 56 k-points) on 16 vCPUs (Intel Xeon), summing to 32 s.", "r²SCAN+SOC single point with band energies (48 atoms, 24 k-points, with a search for the band edges over many further k-points): 22 s on 16 vCPUs (Intel Xeon).", "Together these used 21 vCPU-minutes."]}}